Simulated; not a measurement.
{"formula": "Co2PtSi4", "space_group": "R-3m", "property": "optical response and colour of a metal", "method": {"name": "r²SCAN", "program": "dft", "known_error": "In our tests on 21 metals, its reflectance near 633 nm missed the measured one by 4 percentage points in the median, but by 19 to 28 in copper, TiN and AuAl₂, and in an earlier test by 38 in VN."}, "notes": ["The spectrum is that of independent particles, without local fields or spin–orbit coupling. The free electrons' damping isn't calculated, but taken as 0.1 eV. The transitions between bands are smeared by 0.1 eV, and their lifetimes, which would smooth peaks and dips, are left out.", "A reflectance is a flat surface's at normal incidence, and the colour is that of its mirror reflection in daylight. They and ε are means over polarisations. The film is free-standing and has that mean ε, and the sunlight is AM1.5G. The sphere is far smaller than the wavelength, and a value for a range is a mean over photon energy.", "The lowest plasmon is taken as the first energy at which ε₁ rises through zero with an ε₂ under 2, or under 5 if that zero is sharp. The strongest peak of energy loss can lie far higher. Over 8 eV ε₁ often grazes zero, so the plasmon can be many eV wide, and another zero could have counted. Its energy hasn't been tested against measurement.", "The remaining notes are on the crystal's structure and ground state.", "r²SCAN puts the magnetic metals Cr, Fe and Co too low in energy beside many of their compounds, so one that has been made can seem unstable, most of all where that element is among its competing phases."], "values": {"unscreened_plasma_energy_of_free_electrons_eV": 6.14, "least_unscreened_plasma_energy_over_polarisations_eV": 4.32, "polarisation_of_plasmon_and_onset": "across c", "lowest_plasmon_eV": 19.97, "interband_onset_eV": null, "reflectance_percent": {"450 nm": 39, "550 nm": 49, "633 nm": 55, "650 nm": 56}, "permittivity_at_633_nm": {"ε1": -5.0, "ε2": 15}, "interband_ε2": {"0.5 eV": 35, "0.75 eV": 20, "1 eV": 15, "1.25 eV": 18, "1.5 eV": 19, "2 eV": 14, "3 eV": 9.9, "5 eV": 12}, "plasmonic_quality_−ε1/ε2_at_633_nm": 0.34, "colour_CIELAB": {"L*": 75, "a*": 3, "b*": 10, "C*": 11}, "sunlight_absorbed_by_an_opaque_piece_percent": 42, "daylight_through_a_10_nm_film_percent": 37, "width_of_hyperbolic_range_eV": 0.0, "absorption_of_a_small_sphere_in_water_um2_per_um3": {"400 to 700 nm": 18, "700 to 1350 nm": 6.6}, "mean_interband_ε2_from_800_to_2500_nm": 19}, "structure": {"cell": {"a": 3.601, "c": 24.892}, "sites": [["Co", "6c", 0, 0, 0.1021], ["Pt", "3a", 0, 0, 0], ["Si", "6c", 0, 0, 0.1946], ["Si", "6c", 0, 0, 0.3916]], "relaxed_in": "r²SCAN", "starting_structure": "a calculated one from the Alexandria database"}, "ground_state": {"method": "r²SCAN", "program": "dft", "energy_above_hull_meV_per_atom": 82, "magnetic_order": "none"}, "notes_on_the_results": {"notes": ["The free electrons' plasma energy is 6.14 eV (6.9 across c and 4.3 along c). The plasmon is given for light polarised across c, where the crystal conducts best. That polarisation's ε₁ first rises through zero at 2.78 eV, but with an ε₂ of 11 that is too damped to count as a plasmon. The lowest zero that is sharp, or has little loss, is the plasmon at 19.97 eV.", "Up to 8 eV, the mean ε₂ of the transitions between bands has local peaks of 19 at 1.5 eV and 12 at 6.0 eV. For light polarised across c, the ε₂ of the transitions between bands is already over 1 at 0.3 eV, the lowest energy that is looked at, so no onset is given. A clear window, in which it stays under 1 just above the plasmon, is looked for only where the plasmon lies under 5 eV.", "At 633 nm, by axis, ε is −7.9 + 17i across c and 0.99 + 9.8i along c. Depending on the polarisation, it reflects 62% across c and 40% along c, a contrast of 22 points.", "The absorption of a small sphere of it in water has no strong, clear peak between 0.5 and 5 eV, but rises to 38 μm² per μm³ by 5 eV. The sphere's plasmon needs ε₁ near −3.5 and a small ε₂.", "From 1.85 eV to 2.78 eV, ε₁ is negative for one polarisation and positive for another, and that is the widest of several such stretches. But to count as hyperbolic it has to be larger in size than ε₂ in both, and no such range is 0.05 eV wide. Within that stretch it comes nearest at 2.27 eV, where ε is −5.3 + 12i across c and 3.7 + 8.0i along c."]}, "run_times": {"this_property": ["r²SCAN single point with independent-particle optics (7 atoms, 722 k-points, 361-point k-mesh for the optics, 81 bands, k·p interpolation between the k-points): 1.9 min on 4 vCPUs (Intel Xeon)."]}}